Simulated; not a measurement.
{"formula": "BiMg2VO6", "space_group": "Pnma", "property": "refractive index and optical absorption", "method": {"name": "r²SCAN by independent particles, moved to HSE06's gap, without excitons, local fields, phonons or spin–orbit coupling", "program": "dft", "known_error": "In our tests on 54 crystals with direct gaps over 1.2 eV, it missed the refractive index measured below the gap by 3% on average, while Abbe numbers were about a quarter too high, and absorption near the edge was often only half the measured."}, "notes": ["If p, d or f levels of Bi form a band edge, spin–orbit coupling mixes them, which can brighten a weak or forbidden transition, though not one that parity forbids, and can shrink the spread between polarisations.", "The onsets share the error of HSE06's gap. In our tests on 35 oxides of early transition metals to which it gave over 4 eV, HSE06's gap was always wider than the measured one, mostly an edge of absorption, by 1.0 eV on average.", "Coordinates of k are in the reciprocal axes of the conventional cell.", "The remaining notes are on the crystal's structure and ground state.", "With spin–orbit coupling a gap in r²SCAN is usually too narrow, so it needn't be nearer the real one than the gap without."], "caution": "Some of these results are doubtful; see the notes after them.", "values": {"refractive_index_at_long_wavelengths": 2.01, "electronic_permittivity": 4.04, "refractive_index_at_589_nm": 2.07, "refractive_index_at_589_nm_by_polarisation": {"along a": 2.03, "along b": 2.09, "along c": 2.08}, "birefringence_at_long_wavelengths": 0.054, "birefringence_at_589_nm": 0.062, "abbe_number": 25, "onset_of_direct_absorption_at_1_per_μm_eV": 4.67, "onset_above_band_gap_eV": 0.06, "onset_of_direct_absorption_at_10_per_μm_eV": 4.79, "direct_absorption_at_589_nm_per_μm": 0, "efficiency_of_an_ideal_solar_cell_0.5_μm_thick_by_direct_absorption_percent": 0.0}, "structure": {"cell": {"a": 12.247, "b": 5.451, "c": 7.909}, "sites": [["Bi", "4c", 0.0924, 0.25, 0.0121], ["Mg", "4c", 0.4062, 0.25, 0.1871], ["Mg", "4c", 0.4157, 0.25, 0.8014], ["V", "4c", 0.1985, 0.25, 0.4802], ["O", "4c", 0.2587, 0.25, 0.2888], ["O", "4c", 0.2938, 0.25, 0.6341], ["O", "8d", 0.0069, 0.5028, 0.8298], ["O", "8d", 0.1173, 0.5087, 0.4932]], "relaxed_in": "r²SCAN", "starting_structure": "a calculated one from the Materials Project"}, "ground_state": {"method": "r²SCAN", "program": "dft", "energy_above_hull_meV_per_atom": 4, "magnetic_order": "none"}, "notes_on_the_results": {"notes": ["Every transition is moved up by 0.87 eV, which makes the least direct gap 4.61 eV, as in HSE06. That is also its band gap.", "The transition across r²SCAN's least direct gap, at a point near k = (0, 0, 0.44), is weak: its Kane energy 2|p|²/m is 0.48 eV, as a mean over polarisations (0.14 along a, 1.3 along b and 0.00 along c). Several states lie at each end, and the Kane energy is summed over those at one end. The first transition at that point whose mean Kane energy is 1 eV or more lies 0.32 eV higher.", "Some polarisation reaches 1 per μm at 4.66 eV, and at 4.77 eV all of them do, a spread of 0.12 eV. By axis, it is first reached at 4.77 eV along a, 4.66 eV along b and 4.76 eV along c.", "Up to 12 eV, the mean ε₂, smoothed by 0.1 eV, has peaks of 4.3 at 5.5 eV, 6.7 at 7.0 eV, 6.7 at 7.9 eV and 4.9 at 8.9 eV.", "Spin–orbit coupling, which is left out, narrows the least direct gap by 0.30 eV, and may move the onsets by as much.", "The remaining notes are on the crystal's structure and ground state.", "The ground state's band edges weren't searched for again with spin–orbit coupling, so its gap with that may be too wide.", "Without spin–orbit coupling, a wide gap in r²SCAN of an oxide of Bi is typically within about 10% of the measured edge of absorption."]}, "run_times": {"this_property": ["HSE06 single point with band energies (40 atoms, 18 k-points, bands at 8 k-points): 1.8 min on 16 vCPUs (AMD EPYC).", "r²SCAN single point with independent-particle optics (40 atoms, 36 k-points, 135 empty bands, k·p interpolation between the k-points): 21 min on 4 vCPUs (AMD EPYC).", "r²SCAN single point with independent-particle optics (40 atoms, 36 k-points, 1 k-point for the optics, 87 empty bands): 23 s on 16 vCPUs (AMD EPYC).", "Together these used 2.0 vCPU-hours."]}}